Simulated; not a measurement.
{"formula": "Zr2MnGe2", "space_group": "P4/mbm", "property": "magnetic ground state among collinear orders", "method": {"name": "r²SCAN", "program": "dft", "known_error": "On metals of V to Ni other than oxides and halides in our tests, it told rightly whether a magnet has a net moment or is an antiferromagnet in 82 of 96, made strong magnets' net moments 14% too large on average, and gave moments to 13 of 22 that have no magnetic order. Its competing phases and elements may have used any of our builds. Put on one zero, their energies agreed within 0.13 meV per atom in nine of ten, but about one magnetic run in fifty ended in another state."}, "notes": ["The moments are spins alone, and a site's is that within a sphere whose radius is about 0.4 of its atom's shortest bond.", "Moments that are too large can reverse the polarisation's sign, as they do in iron.", "In our tests r²SCAN made most magnetic metals' net moments too large, a few by over half. A weak moment can be several times too large, and even a large one may not be real."], "caution": "Some of these results are doubtful; see the notes after them.", "values": {"magnetic_order": "ferromagnetic", "kind_of_order_is_decided_in_this_method": false, "net_moment_μB_per_formula_unit": 2.79, "magnetisation_T": 0.36, "site_moments_μB": {"Zr": -0.22, "Mn": 3.6}, "spin_polarisation_at_fermi_level_percent": -42, "list_of_orders": [{"order": "parallel spins", "energy_meV_per_magnetic_atom": 0}, {"order": "spins opposed in none of the Mn–Mn pairs at 3.93 Å, half at 4.79 Å and half at 6.78 Å", "energy_meV_per_magnetic_atom": 3.0}, {"order": "spins opposed in none of the Mn–Mn pairs at 3.93 Å, half at 4.79 Å and all at 6.78 Å", "energy_meV_per_magnetic_atom": 10.6}, {"order": "spins opposed in none of the Mn–Mn pairs at 3.93 Å, all at 4.79 Å and none at 6.78 Å", "energy_meV_per_magnetic_atom": 21}, {"order": "spins opposed in all of the Mn–Mn pairs at 3.93 Å, half at 4.79 Å and all at 6.78 Å", "energy_meV_per_magnetic_atom": 106}]}, "structure": {"cell": {"a": 6.765, "c": 3.934}, "sites": [["Zr", "4g", 0.1726, 0.6726, 0], ["Mn", "2b", 0, 0, 0.5], ["Ge", "4h", 0.3679, 0.8679, 0.5]], "relaxed_in": "r²SCAN", "starting_structure": "a calculated one from the Alexandria database"}, "ground_state": {"method": "r²SCAN", "program": "dft", "energy_above_hull_meV_per_atom": 73}, "notes_on_the_results": {"notes": ["By their coarse meshes of k-points, the list's energies can be several meV off.", "The polarisation is averaged over about 0.1 eV, and is negative since it favours the minority spin.", "The magnetic order is undecided, since the lowest states are too close to rank with confidence. One of them has opposed spins and no net moment, and the values are for another.", "This is the lowest state found from eight collinear starts. The list's distances and energies, per Mn, are from rougher runs with fewer k-points, on the structure relaxed from parallel spins. With the two compared states relaxed and with the full k-points, the best other state lies 1.9 meV per Mn higher. The list leaves out further states, from +119 up."]}}